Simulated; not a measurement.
{"formula": "K2AgNbS4", "space_group": "Fddd", "property": "electronic permittivity and Born charges", "method": {"name": "HSE06 perturbation theory, with the ions held, on the structure from r²SCAN+rVV10", "program": "dft", "known_error": "In our tests of HSE06 on 19 crystals without moments, the electronic permittivity was typically 2% from the measured one, and at worst 35% too low."}, "notes": ["The indices and the reflectance, at normal incidence, hold well below the gap and above the vibrations, and the polarisability is by Clausius and Mossotti's relation. A single permittivity is a mean over directions, and the single index and the reflectance follow from the mean electronic permittivity. The principal indices are listed lowest first, and the birefringence is their spread.", "Tensors have x along a and y in the plane of a and b, and a Born tensor is that of the atom at its site's listed position, with a row for each direction of the field.", "The remaining notes are on the crystal's structure and ground state.", "r²SCAN+rVV10 puts Cu's and Ag's filled d levels too high, so such a compound's gap is typically 0.6 to 1.1 eV too narrow, and can close."], "caution": "Some of these results are doubtful; see the notes after them.", "structure": {"origin_choice": 2, "cell": {"a": 5.889, "b": 13.079, "c": 22.374}, "sites": [["K", "16g", 0.125, 0.125, 0.4434], ["Ag", "8a", 0.125, 0.125, 0.125], ["Nb", "8b", 0.125, 0.125, 0.625], ["S", "32h", 0.0904, 0.2701, 0.9343]], "relaxed_in": "r²SCAN+rVV10", "starting_structure": "a measured one from the Crystallography Open Database"}, "values": {"electronic_permittivity": 4.09, "refractive_index": 2.02, "principal_refractive_indices": [1.909, 1.96, 2.184], "birefringence": 0.274, "reflectance_below_the_gap": 0.114, "electronic_polarisability_Å3_per_formula_unit": 26.1, "electronic_permittivity_tensor": [[4.77, 0, 0], [0, 3.84, 0], [0, 0, 3.65]], "born_charges_e": [{"site": "K", "mean": 1.25, "tensor": [[1.16, 0.03, 0], [0.09, 1.34, 0], [0, 0, 1.26]]}, {"site": "Ag", "mean": 0.4, "tensor": [[0.3, 0, 0], [0, 0.43, 0], [0, 0, 0.45]]}, {"site": "Nb", "mean": 2.62, "tensor": [[3.81, 0, 0], [0, 2.26, 0], [0, 0, 1.78]]}, {"site": "S", "mean": -1.38, "tensor": [[-1.61, 0.86, -0.7], [0.45, -1.34, 0.73], [-0.3, 0.61, -1.19]]}]}, "ground_state": {"method": "r²SCAN+rVV10", "program": "dft", "energy_above_hull_meV_per_atom": 0, "magnetic_order": "none"}, "notes_on_the_results": {"notes": ["The structure's stability wasn't tested in HSE06. In r²SCAN+rVV10 a vibration at Γ is imaginary, at 22i cm⁻¹."]}, "run_times": {"this_property": ["HSE06 single point (16 atoms, 12 k-points): 15 s on 16 vCPUs (AMD EPYC).", "HSE06 DFPT permittivity and Born charges with their ground state (16 atoms, 12 k-points, further k-points of its own for the field's response): 51 s on 32 vCPUs (Intel Xeon).", "Together these used 31 vCPU-minutes."]}}